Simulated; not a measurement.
{"formula": "Cu2CdGeSe4", "space_group": "I-42m", "property": "self-trapping of a carrier as a small polaron", "of": {"carrier": "hole"}, "method": {"name": "r²SCAN supercell at one k-point, searched from several distortions in PBEsol, with the carrier's self-interaction avoided by taking its energy from an orbital of the distorted, neutral cell and its forces from a run with a twentieth of it", "program": "VASP 6.6.1, with our DFT code for the permittivities", "known_error": "In 34 cases in oxides and halides, of which only three were free holes, it agreed with measurement on whether a carrier traps itself."}, "notes": ["A starting distortion around a single atom was calculated for Cu and Se, and for no other element.", "The remaining notes are on the crystal's structure and ground state.", "r²SCAN puts Cu's and Ag's filled d levels too high, so such a compound's gap is typically 0.6 to 1.1 eV too narrow, and can close."], "structure": {"cell": {"a": 5.773, "c": 11.081}, "sites": [["Cu", "4d", 0, 0.5, 0.25], ["Cd", "2a", 0, 0, 0], ["Ge", "2b", 0, 0, 0.5], ["Se", "8i", 0.2307, 0.2307, 0.3648]], "relaxed_in": "r²SCAN", "starting_structure": "a calculated one from the Materials Project"}, "values": {"trapping_energy_eV": 0.0}, "ground_state": {"method": "r²SCAN", "program": "our DFT code", "energy_above_hull_meV_per_atom": 3, "magnetic_order": "none"}, "notes_on_the_results": {"notes": ["The supercell has 48 atoms, and its images lie 10.7 Å apart. In that cell, at one mean-value k-point, away from Γ, VASP relaxed five starting distortions with PBEsol, in which none bound the hole, and then the likeliest of them with r²SCAN. In r²SCAN, at that k-point, the undistorted cell's highest filled orbital is 61% on Cu and 37% on Se, counting only what lies within spheres about the atoms.", "No self-trapped hole was found. From the likeliest starting structure it spread too far to count as localised in both functionals, even when the forces that it exerts on the atoms were artificially increased. So the trapping energy is given as 0. A large polaron, wider than the cell, isn't ruled out.", "The remaining notes are on the crystal's structure and ground state.", "An estimate puts this formula's other structure higher. It rests on a stored DFT result in our DFT code's r²SCAN+rVV10, shifted by a fit to the scale of our DFT code's r²SCAN. Only the shift depends on a structure that a learned potential relaxed."]}, "run_times": {"this_property": ["Our DFT code, r²SCAN single point (8 atoms, 75 k-points): 8 s on 4 vCPUs (AMD EPYC).", "Our DFT code, r²SCAN DFPT permittivity and Born charges with their ground state (8 atoms, 75 k-points): 18 min on 4 vCPUs (AMD EPYC).", "Our DFT code, r²SCAN DFPT Γ-point phonons with their ground state (8 atoms, 75 k-points): 13 min on 16 vCPUs (AMD EPYC)."]}}